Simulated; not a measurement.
{"material": "P6₃/mcm Ti₅Si₃(10-10) on P4/mmm CoPt(100)", "family": "joints between two conductors", "design": {"substrate": "CoPt", "film": "Ti5Si3", "fit": 1}, "method": "One abrupt interface between two stoichiometric slabs in vacuum, at 0 K, with the film strained to the substrate. Indices are on the axes of each space group's standard setting. Each crystal was relaxed beforehand in r²SCAN+rVV10 in VASP. The learned potential PET-MAD ranked its faces and endings, and with D3 chose the arrangement, and but for magnetic metals and some other magnets set the film's thinning and inner displacements and each slab's far face, which DFT holds as they are. r²SCAN+rVV10 in our DFT code (PAW, 480 eV, dipole correction) relaxed up to 6 Å on each side of the interface, and the same atoms of each slab alone, for up to three pairs of endings. The values are those of the pair with the highest work of separation less the cost of its two cuts, which is the potential's less what the bare slabs gain in DFT.", "check_against_measurements": {"summary": "The works were compared with published values for 30 pairs. The 6 pairs of solid elements, whose values rest on estimated surface energies, were 0.27 J/m² off (root mean square), but the 24 of a metal on a carbide, nitride or boride, mostly measured as liquid drops and then raised by 28% (the median by which the solid metals' calculated surface energies exceed their liquids' measured surface tensions), were 1.3 J/m² too high on average, and their differences hardly beat predicting none (1.15 against 1.26 J/m²). The work functions of 41 faces, nearly all of elements, were 0.31 eV off, and 0.11 eV too low on average. Works between other compounds, and the distance, are unchecked. About a fifth of the library was added after this comparison: most of its magnets, ordered alloys and semimetals, every crystal of over 24 atoms, and those with Pr, Nd or a noble gas.", "properties": {"work of separation": {"bar": "missed, with an error in a change of 1.18 J/m², against a bar of 0.45 and 1.44 for predicting no change", "least_change_taken_as_resolved": "1.45 J/m²"}, "contact potential": {"bar": "missed, with an error in a change of 0.41 eV, against a bar of 0.30 and 0.82 for predicting no change", "least_change_taken_as_resolved": "0.45 eV"}}}, "warnings": ["Nothing tests how far the two crystals would react in time, or whether this interface could be grown. Other faces, endings or oxygen contents can give very different values."], "substrate": {"formula": "CoPt", "space_group": "P4/mmm", "lattice_lengths_A": [2.672, 2.672, 3.711], "face": "(100)", "cells_in_the_ending": 1, "outer_planes_before_relaxing": "Pt, Co at 1.3 Å, Pt at 2.7 Å", "on_the_relaxed_bare_face": "each element's outermost atom lies at a depth of 0.0 Å for Pt and 1.3 Å for Co", "bare_work_function_eV": 4.72}, "film": {"formula": "Ti5Si3", "space_group": "P6_3/mcm", "lattice_lengths_A": [7.44, 7.44, 5.104], "face": "(10-10)", "cells_in_the_ending": 1, "outer_planes_before_relaxing": "Ti₂Si₂, Ti₂ at 1.6 Å, Ti₂ at 2.1 Å, Si₂ at 2.5 Å", "on_the_relaxed_bare_face": "each element's outermost atom lies at a depth of 0.0 Å for Si and 0.1 Å for Ti", "note": "The lattice lengths are the unstrained crystal's, and the bare levels the strained film's.", "bare_work_function_eV": 4.01}, "fit": "1 cell of Ti₅Si₃(10-10) on 4 of CoPt(100), with [0001] along [010], in 39.7 Å² and 72 atoms; the film is strained by +4.7% and −0.2% in the plane and −0.7% along its normal", "values": {"work_of_separation_J_per_m2": 5.51, "shortest_distance_across_A": 2.33, "contact_potential_eV": -0.71}, "standard_errors": {}, "definitions": {"work_of_separation_J_per_m2": "The energy to part the interface into two relaxed slabs, with the film still strained.", "shortest_distance_across_A": "The shortest distance between an atom of the substrate and one of the film.", "contact_potential_eV": "The film's work function less the substrate's, on the bare faces that join."}, "search": ["the learned potential PET-MAD, with D3's dispersion, relaxed 48 placings of 6 pairs of endings, and has a work of separation of 6.17 J/m² for this one", "CoPt ends, before relaxing and in one cell of its face, in Pt, Co at 1.3 Å, Pt at 2.7 Å", "Ti₅Si₃ ends, before relaxing and in one cell of its face, in Ti₂Si₂, Ti₂ at 1.6 Å, Ti₂ at 2.1 Å, Si₂ at 2.5 Å", "CoPt's (100) is (110) on the fcc-like axes that are often used for it", "the potential has no spin, and was given Ni in place of Co", "in the search, ferromagnetic CoPt kept its bulk's structure throughout"], "other_endings": ["in the same DFT with Ti₅Si₃ ending in Ti₂, Ti₂ at 0.5 Å, Si₂ at 0.9 Å, Si₂ at 2.3 Å, which ranks 0.44 J/m² behind: contact potential −1.02 eV and work of separation 5.03 J/m², with a bare work function of 3.70 eV for Ti₅Si₃ and Ti–Pt nearest across (its joined cell's furthest atom, of Ti, moved 0.28 Å)", "in the same DFT with CoPt ending in Co, Pt at 1.3 Å, Co at 2.7 Å, which ranks 0.50 J/m² behind: contact potential −0.44 eV and work of separation 4.76 J/m², with a bare work function of 4.45 eV for CoPt and Si–Co nearest across (its joined cell's furthest atom, of Co, moved 0.35 Å)"], "bonding": "shortest distance across 2.33 Å (Si–Pt, the film's atom first); contacts within 1.17 times their covalent radii and 0.7 Å of both atoms' shortest: Si–Pt 20.2 per nm² at 2.33–2.78 Å, Si–Co 5.0 per nm² at 2.53–2.56 Å, Ti–Pt 30.3 per nm² at 2.59–3.20 Å, Ti–Co 5.0 per nm² at 2.81–2.83 Å", "structure": {"cell_A": [[5.344, 0.0, 0.0], [0.0, 7.422, 0.0], [0.0, 0.0, 38.4]], "symbols": "Co Pt Co Pt Co Pt Co Pt Co Pt Co Pt Co Pt Co Pt Co Pt Co Pt Co Pt Co Pt Co Pt Co Pt Co Pt Co Pt Co Pt Co Pt Co Pt Co Pt Ti Ti Ti Ti Si Si Si Si Ti Ti Ti Ti Ti Ti Si Si Ti Ti Ti Ti Si Si Si Si Ti Ti Ti Ti Ti Ti Si Si", "substrate_atoms": 40, "positions_from_the_learned_potential_A": [[0.0, 0.0, 7.09], [1.34, 1.86, 8.43], [0.0, 0.0, 9.77], [1.34, 1.86, 11.1], [0.0, 0.0, 12.44], [1.34, 1.86, 13.77], [0.0, 0.0, 15.11], [1.34, 1.86, 16.45], [0.0, 0.0, 17.78], [1.34, 1.86, 19.12], [0.0, 3.71, 7.09], [1.34, 5.57, 8.43], [0.0, 3.71, 9.77], [1.34, 5.57, 11.1], [0.0, 3.71, 12.44], [1.34, 5.57, 13.77], [0.0, 3.71, 15.11], [1.34, 5.57, 16.45], [0.0, 3.71, 17.78], [1.34, 5.57, 19.12], [2.67, 0.0, 7.09], [4.01, 1.86, 8.43], [2.67, 0.0, 9.77], [4.01, 1.86, 11.1], [2.67, 0.0, 12.44], [4.01, 1.86, 13.77], [2.67, 0.0, 15.11], [4.01, 1.86, 16.45], [2.67, 0.0, 17.78], [4.01, 1.86, 19.12], [2.67, 3.71, 7.09], [4.01, 5.57, 8.43], [2.67, 3.71, 9.77], [4.01, 5.57, 11.1], [2.67, 3.71, 12.44], [4.01, 5.57, 13.77], [2.67, 3.71, 15.11], [4.01, 5.57, 16.45], [2.67, 3.71, 17.78], [4.01, 5.57, 19.12], [2.67, 2.88, 31.31], [5.34, 0.81, 31.3], [4.0, 5.56, 30.86], [1.33, 5.56, 30.86], [5.34, 3.29, 30.73], [2.67, 0.4, 30.73], [2.67, 4.13, 29.14], [5.34, 6.98, 29.13], [4.01, 1.84, 28.87], [1.33, 1.85, 28.87], [5.34, 4.6, 28.29], [2.67, 6.51, 28.29], [2.67, 3.71, 26.69], [5.34, 7.41, 26.69], [2.67, 1.05, 26.69], [5.34, 2.64, 26.69], [2.67, 6.48, 25.14], [0.0, 4.64, 25.14], [4.01, 1.85, 24.59], [1.33, 1.85, 24.59], [5.34, 6.97, 24.17], [2.67, 4.15, 24.17], [2.67, 0.32, 22.89], [5.34, 3.38, 22.89], [4.01, 5.56, 22.21], [1.34, 5.56, 22.22], [5.34, 1.02, 22.1], [2.67, 2.68, 22.09], [2.67, 0.05, 20.4], [5.34, 3.66, 20.4], [2.67, 3.89, 20.06], [5.34, 7.25, 20.06]], "relaxed_positions_A": [[0.0, 0.0, 7.09], [1.34, 1.86, 8.43], [0.0, 0.0, 9.77], [1.34, 1.86, 11.1], [0.0, 0.0, 12.44], [1.34, 1.86, 13.77], [-0.0, 0.0, 15.06], [1.33, 1.86, 16.47], [-0.01, 0.06, 17.72], [1.34, 1.86, 19.37], [0.0, 3.71, 7.09], [1.34, 5.57, 8.43], [0.0, 3.71, 9.77], [1.34, 5.57, 11.1], [0.0, 3.71, 12.44], [1.34, 5.57, 13.77], [0.01, 3.71, 15.06], [1.33, 5.56, 16.4], [-0.0, 3.67, 17.69], [1.33, 5.56, 19.03], [2.67, 0.0, 7.09], [4.01, 1.86, 8.43], [2.67, 0.0, 9.77], [4.01, 1.86, 11.1], [2.67, 0.0, 12.44], [4.01, 1.86, 13.77], [2.66, 0.01, 15.08], [4.01, 1.85, 16.46], [2.66, 0.04, 17.69], [4.01, 1.84, 19.34], [2.67, 3.71, 7.09], [4.01, 5.57, 8.43], [2.67, 3.71, 9.77], [4.01, 5.57, 11.1], [2.67, 3.71, 12.44], [4.01, 5.57, 13.77], [2.68, 3.71, 15.08], [4.01, 5.57, 16.4], [2.69, 3.64, 17.73], [4.0, 5.57, 19.03], [2.67, 2.88, 31.4], [5.34, 0.82, 31.4], [4.0, 5.56, 30.96], [1.33, 5.56, 30.96], [5.34, 3.3, 30.83], [2.67, 0.4, 30.82], [2.67, 4.13, 29.23], [5.34, 6.99, 29.23], [4.01, 1.85, 28.97], [1.33, 1.85, 28.97], [5.34, 4.61, 28.38], [2.67, 6.51, 28.38], [2.67, 3.71, 26.79], [5.34, 7.41, 26.79], [2.67, 1.05, 26.79], [5.34, 2.65, 26.79], [2.67, 6.48, 25.22], [-0.0, 4.64, 25.22], [4.0, 1.85, 24.68], [1.33, 1.85, 24.68], [5.34, 6.98, 24.26], [2.67, 4.14, 24.25], [2.67, 0.33, 22.98], [5.34, 3.37, 22.98], [4.0, 5.56, 22.34], [1.33, 5.56, 22.34], [5.34, 1.02, 22.13], [2.67, 2.67, 22.12], [2.68, -0.06, 20.51], [5.32, 3.75, 20.5], [2.66, 4.09, 20.25], [5.35, 7.08, 20.22]], "largest_force_eV_per_A": 0.045}, "run_times": ["structure search with the learned potential PET-MAD and D3 (72 atoms): 151 s on 16 vCPUs (Intel Xeon).", "r²SCAN+rVV10 relaxation of a slab in our DFT code, 7 runs (32 to 72 atoms): 31 to 2,180 s each on 16 vCPUs (AMD EPYC, Intel Xeon).", "r²SCAN+rVV10 single point of a slab in our DFT code, 7 runs (32 to 72 atoms): 41 to 1,468 s each on 16 vCPUs (Intel Xeon)."]}